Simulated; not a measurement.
{"formula": "YSc4Mg2", "space_group": "Cmmm", "property": "orbital make-up of the electronic states", "method": {"name": "r²SCAN, with Löwdin's projections of the states", "program": "our DFT code", "known_error": "In our tests on 61 crystals, our DFT code and VASP agreed within 0.05 eV on a centre and 1 point on a share nine times in ten, but another choice of orbitals often changes a share by 10 to 60% of itself, and typically moves a centre by 0.1 eV, or by 0.3 for an early metal's d and 0.7 for a metal's p."}, "notes": ["Our DFT code projects the states on free atoms' orbitals, made orthogonal by Löwdin's method, and our own script averages over energy, so counts and shares are approximate.", "A shell's centre is the mean energy of the middle 80% of its filled states, over all its element's atoms, and its marks are the means around their 10% and 90% points. Its count includes its share of the bonds, so a formally empty shell has one too.", "Energies are from the Fermi level, and states are counted down to −17 eV. A shell may have gaps between its marks, so its centre is a mean and needn't be a level. Weight in a distant band can pull a mark far out, and the centre too.", "Densities of states are of both spins, and are converged to about 5%, except beside narrow peaks and in dips. Those at the Fermi level are averaged over about 0.1 eV, so beside a steep edge they take in its tail.", "The rest of the states lies in shells that aren't named, such as most elements' outer s, or in no orbital, as between the atoms. Most metals' empty p shells aren't projected on, so their neighbours' counts and shares take in part of that weight.", "The d shells of Y and Sc are wide enough to take in part of the neighbours' states, so their weight in the filled states and at the Fermi level can be too high.", "The remaining notes are on the crystal's structure and ground state.", "r²SCAN can give a metal moments that are too large, or that the real one lacks, and can choose the wrong order."], "values": {"filled_shells": {"Y 4d": {"electrons_per_atom": 2.4, "centre_eV": -0.96, "lower_mark_eV": -2.1, "upper_mark_eV": -0.2}, "Sc 3d": {"electrons_per_atom": 1.9, "centre_eV": -0.85, "lower_mark_eV": -2.2, "upper_mark_eV": -0.2}}, "states_at_the_fermi_level_per_eV_per_atom": 0.84, "mean_states_per_eV_per_atom_in_ranges_from_the_fermi_level": {"−1.5 to 0 eV": 0.99, "−0.3 to 0 eV": 1.21, "0 to 0.3 eV": 0.99, "0 to 1.5 eV": 1.26}, "shares_at_the_fermi_level_percent": {"Sc 3d": 62, "Y 4d": 15, "the rest": 23}, "states_at_the_fermi_level_per_eV_per_atom_of_its_element": {"Y 4d": 0.87, "Sc 3d": 0.92}}, "structure": {"cell": {"a": 4.94, "b": 22.299, "c": 3.268}, "sites": [["Y", "2a", 0, 0, 0], ["Sc", "4i", 0, 0.1507, 0], ["Sc", "4j", 0, 0.4249, 0.5], ["Mg", "4j", 0, 0.2861, 0.5]], "relaxed_in": "r²SCAN", "starting_structure": "a calculated one from the Alexandria database"}, "ground_state": {"method": "r²SCAN", "program": "our DFT code", "energy_above_hull_meV_per_atom": 102, "magnetic_order": "antiferromagnetic"}, "notes_on_the_results": {"notes": ["Within 1.5 eV of the Fermi level the density of states, per eV and atom and averaged over about 0.1 eV, is highest (1.45) at +0.80 eV. Within 1.5 eV of the Fermi level it is lowest (0.72) at the lower end of that range."]}, "run_times": {"this_property": ["Our DFT code, r²SCAN single point with density of states (7 atoms, 704 k-points, 3,920-point k-mesh for the density of states, spin-polarised): 2.2 min on 16 vCPUs (AMD EPYC)."]}}